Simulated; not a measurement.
{"formula": "SrPb5Br12", "space_group": "C2/m", "property": "orbital make-up of the electronic states", "method": {"name": "r²SCAN+rVV10, with Löwdin's projections of the states", "program": "our DFT code", "known_error": "In our tests on 61 crystals, our DFT code and VASP agreed within 0.05 eV on a centre and 1 point on a share nine times in ten, but another choice of orbitals often changes a share by 10 to 60% of itself, and typically moves a centre by 0.1 eV, or by 0.3 for an early metal's d and 0.7 for a metal's p."}, "notes": ["Our DFT code projects the states on free atoms' orbitals, made orthogonal by Löwdin's method, and our own script averages over energy, so counts and shares are approximate.", "A shell's centre is the mean energy of the middle 80% of its filled states, over all its element's atoms, and its marks are the means around their 10% and 90% points. Its count includes its share of the bonds, so a formally empty shell has one too.", "Energies are from the valence-band top, and states are counted down to −17 eV. A shell may have gaps between its marks, so its centre is a mean and needn't be a level. Weight in a distant band can pull a mark far out, and the centre too.", "The shares of the highest filled and the lowest empty state are means over any states that are degenerate with them. Those within 0.3 eV can differ, since a flatter band nearby can outweigh that state.", "The rest of the states lies in shells that aren't named, such as most elements' outer s, or in no orbital, as between the atoms. Most metals' empty p shells aren't projected on, so their neighbours' counts and shares take in part of that weight.", "The empty d shell of Sr is projected on for the shares, and not for the counts.", "The d shell of Sr is wide enough to take in part of the neighbours' states, so its weight in the filled states can be too high.", "These states are calculated without spin–orbit coupling, which would split Br 4p and Pb 6p.", "The remaining notes are on the crystal's structure and ground state.", "Without spin–orbit coupling, the gap in r²SCAN+rVV10 of a halide of Tl or Pb is typically about 10% too narrow.", "With spin–orbit coupling a gap in r²SCAN+rVV10 is usually too narrow, so it needn't be nearer the real one than the gap without."], "structure": {"cell": {"a": 7.703, "b": 13.342, "c": 12.635, "beta": 101.73}, "sites": [["Sr", "2a", 0, 0, 0], ["Pb", "2d", 0, 0.5, 0.5], ["Pb", "4g", 0, 0.3333, 0], ["Pb", "4h", 0, 0.1669, 0.5], ["Br", "4i", 0.1224, 0, 0.3672], ["Br", "4i", 0.2902, 0, 0.8686], ["Br", "8j", 0.2108, 0.1671, 0.1314], ["Br", "8j", 0.1225, 0.3333, 0.3675]], "relaxed_in": "r²SCAN+rVV10", "starting_structure": "a calculated one from the Alexandria database"}, "values": {"filled_shells": {"Pb 6s": {"electrons_per_atom": 2.0, "centre_eV": -6.34, "lower_mark_eV": -7.5, "upper_mark_eV": -0.4}, "Pb 6p": {"electrons_per_atom": 1.4, "centre_eV": null, "lower_mark_eV": null, "upper_mark_eV": -1.7}, "Br 4p": {"electrons_per_atom": 5.4, "centre_eV": -1.6, "lower_mark_eV": -2.9, "upper_mark_eV": -0.5}}, "shares_within_0.3_eV_of_the_valence_band_top_percent": {"Br 4p": 81, "Pb 6s": 17, "Sr 4d": 1, "the rest": 1}, "shares_within_0.3_eV_of_the_conduction_band_bottom_percent": {"Pb 6p": 83, "Br 4p": 4, "the rest": 12}, "shares_of_the_highest_filled_state_percent": {"Br 4p": 82, "Pb 6s": 17}, "shares_of_the_lowest_empty_state_percent": {"Pb 6p": 85, "Br 4p": 2, "the rest": 13}}, "ground_state": {"method": "r²SCAN+rVV10", "program": "our DFT code", "energy_above_hull_meV_per_atom": 42, "magnetic_order": "none"}, "notes_on_the_results": {"notes": ["Part of Pb 6p lies far down, among the s bands, which pull its lower mark down to −13.9 eV, and can pull its centre too, which comes out at −3.59 eV, so neither is given as a value."]}, "run_times": {"this_property": ["Our DFT code, r²SCAN+rVV10 single point with density of states, 2 runs (18 atoms, 48 k-points, 405-point k-mesh for the density of states): 96 s to 2.0 min each on 16 vCPUs (Intel Xeon).", "Of these, the runs added for the analysis of the shells (methods run: r²SCAN+rVV10) used 26 vCPU-minutes.", "Of these, the runs added for the analysis of the band edges (methods run: r²SCAN+rVV10) used 33 vCPU-minutes.", "A calculation may also rest on runs that weren't added for it."]}}